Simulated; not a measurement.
{"formula": "DyTaO4", "space_group": "C2/c", "property": "Bader charges", "method": {"name": "r²SCAN, with Bader's analysis of the density", "program": "our DFT code", "known_error": "In our tests on ten compounds of lanthanides with 4f in the core, our DFT code's charge on the lanthanide was 0.03 to 0.08 e higher than VASP's, and no other element's differed by more."}, "notes": ["Sites are numbered by element in the order of the structure's list, and are given only where an element's atoms differ by 0.05 e or more.", "A Bader charge is not an oxidation state: in a salt it's usually smaller, and in an alloy it also counts how the atoms share the space.", "Our own script averages the atoms' charges, and gives any maximum of the density on a bond between two like atoms of a non-metal or metalloid to those atoms.", "The values leave out spin–orbit coupling.", "The remaining notes are on the crystal's structure and ground state.", "Dy is calculated as trivalent, with its 4f electrons held in the core, so their moment and levels are left out. Its PAW file is pslibrary's, regenerated with an added f projector that was set by agreement with VASP.", "The gap in r²SCAN is usually too narrow, but the 4f levels that are left out, above all Pr's and Tb's, can really lie inside a wide gap, and make the real one narrower still.", "The ground state's values with spin–orbit coupling are our DFT code's without it, plus the changes that VASP finds in r²SCAN, since our DFT code can't add it with our PAW files that hold 4f electrons in the core."], "values": {"mean_charges_e": {"Dy": 2.27, "Ta": 2.95, "O": -1.31}, "charges_of_unlike_sites_e": {"O1": -1.27, "O2": -1.34}, "mean_basin_volumes_Å3": {"Dy": 12.7, "Ta": 9.5, "O": 12.8}}, "structure": {"cell": {"a": 6.985, "b": 10.946, "c": 5.058, "beta": 130.72}, "sites": [["Dy", "4e", 0, 0.1312, 0.25], ["Ta", "4e", 0, 0.6022, 0.25], ["O", "8f", 0.1576, 0.2899, 0.6603], ["O", "8f", 0.2432, 0.4686, 0.2117]], "relaxed_in": "r²SCAN", "starting_structure": "a calculated one from the Materials Project"}, "ground_state": {"method": "r²SCAN", "program": "our DFT code", "energy_above_hull_meV_per_atom": 0, "magnetic_order_without_4f_moments": "none"}, "run_times": {"this_property": ["Our DFT code, r²SCAN single point with Bader charges (12 atoms, 288 k-points): 23 s on 4 vCPUs (AMD EPYC)."]}}